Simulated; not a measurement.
{"formula": "Ca2BN2", "space_group": "I4/mmm", "property": "Bader charges", "method": {"name": "r²SCAN, with Bader's analysis of the density", "program": "our DFT code", "known_error": "In our tests on over 100 crystals, our DFT code's and VASP's mean charges of an element differed by 0.01 e in the median, and by about 0.3 e at most, in perchlorates, where our DFT code's match a calculation with all the electrons."}, "notes": ["A Bader charge is not an oxidation state: in a salt it's usually smaller, and in an alloy it also counts how the atoms share the space.", "Our own script averages the atoms' charges, and gives any maximum of the density on a bond between two like atoms of a non-metal or metalloid to those atoms.", "Electrons between the atoms, as in an electride, count as an atom's unless the density has a maximum there."], "caution": "The crystal's structure or ground state is in some doubt; see the notes after the results.", "values": {"mean_charges_e": {"Ca": 1.45, "B": 2.05, "N": -2.41}, "mean_basin_volumes_Å3": {"Ca": 15.3, "B": 5.6, "N": 25.1}, "electrons_outside_the_atoms_per_formula_unit": 0.13}, "structure": {"cell": {"a": 4.663, "c": 8.352}, "sites": [["Ca", "4d", 0, 0.5, 0.25], ["B", "2a", 0, 0, 0], ["N", "4e", 0, 0, 0.1617]], "relaxed_in": "r²SCAN", "starting_structure": "a calculated one from the Alexandria database"}, "ground_state": {"method": "r²SCAN", "program": "our DFT code", "energy_above_hull_meV_per_atom": 102, "magnetic_order": "ferromagnetic", "kind_of_order_is_decided_in_this_method": false}, "notes_on_the_results": {"notes": ["The density has maxima away from the nuclei, whose 0.13 electrons per formula unit belong to no atom.", "The basins leave out 5% of the cell, where the density is under 0.001 electrons per bohr³ or belongs to no atom.", "The remaining notes are on the crystal's structure and ground state.", "The magnetic order is undecided, since no order with opposed spins was tried. DFT often gives a metal weak moments that the real one lacks, so this one's may not be real."]}, "run_times": {"this_property": ["Our DFT code, r²SCAN single point with Bader charges (5 atoms, 972 k-points, spin-polarised): 33 s on 4 vCPUs (Intel Xeon)."]}}